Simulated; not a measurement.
{"material": "Be(0001) on B-ended ScB₂(11−21) (aluminium diboride structure)", "family": "metal films on borides", "design": {"metal": "Be(0001)", "substrate": "ScB2(11-21):B"}, "interface": "Be(0001) on B-ended ScB₂(11−21) (aluminium diboride structure)", "metal_structure": "hcp", "model": "A clean film on a clean face, at 0 K. It is strained to a common cell with at least six of its atoms to a layer, and never to a smaller one or a multiple of that, even where the two lattices match, so it usually meets the face at many different sites. The work of adhesion is the work to part them, or twice the metal's surface energy if that is less. The contact angle follows from it by the Young–Dupré equation.", "method": "r²SCAN+rVV10 with PAW at 450 eV, in the DFT code. The learned potential PET-MAD searched for the face's reconstruction and the film's placing, and DFT relaxed the lowest that it found, with the ceramic's lower half held and the film's outer layers rigid. There is no dipole correction. Each material's crystal and surface energy, and an insulator's band edges, were calculated once beforehand, and aren't among this design's timed runs.", "check_against_measurements": {"summary": "The work of adhesion was compared with published wetting, mostly read at second hand (Samsonov 1973, Passerone 2006 and 2007, and others). Nearly all is of liquid drops, whose works were divided by 0.78, the median ratio of the liquids' measured tensions to the calculated surface energies. On 18 pairs, changes were 1.21 J/m² off, against 1.36 for predicting none. All 18 were calculated to wet fully, though 13 were measured at over 90°, perhaps on oxidised faces. Each value is then twice the metal's surface energy, whatever the substrate. With one disputed pair, Cu on TiB₂, the method is no better than predicting no change. The height is unchecked. Those pairs are all on TiB₂, ZrB₂ and HfB₂, so the other borides are unchecked, as are films of Sb, Bi and compounds.", "properties": {"work of adhesion": {"bar": "missed, with an error in a change of 1.21 J/m² where at most 0.45 was allowed, and 55% of signs right where 80% were needed", "least_change_taken_as_resolved": "1.3 J/m²"}}}, "warnings": ["This face's ending names its highest atoms, or an ionic crystal's highest cation, which needn't make up its whole outer plane."], "caution": "Some of these results are doubtful; see the notes after them.", "work_of_adhesion_J_per_m2": 3.79, "work_to_part_J_per_m2": 3.79, "work_to_part_before_sides_relax_J_per_m2": 5.75, "work_to_part_by_PET_MAD_J_per_m2": 3.42, "given_back_as_sides_relax_J_per_m2": {"film": 1.12, "ceramic": 0.85}, "contact_angle_degrees": 26, "metal_surface_energy_J_per_m2": 1.99, "ceramic_surface_energy_mean_of_both_faces_J_per_m2": 3.21, "first_layer_above_highest_ceramic_atom_angstrom": 1.35, "first_layer_to_nearest_ceramic_atom": {"Be–B": {"least_angstrom": 1.89, "mean_angstrom": 2.01, "film_atoms": 14, "film_atoms_near_the_least": 13, "near_means_within_angstrom": 0.35}, "Be–Sc": {"least_angstrom": 2.53, "mean_angstrom": 2.81, "film_atoms": 14, "film_atoms_near_the_least": 10, "near_means_within_angstrom": 0.35}}, "in_the_top_angstrom_of_a_cell_of_the_bare_face": "2 B and 1 Sc", "area_angstrom2": 62.8, "film_principal_strains": [0.0638, -0.0461], "angle_as_laid_between_film_shortest_in_plane_bond_and_face_shortest_repeat_degrees": 0.0, "k_mesh": [5, 2, 1], "crystals": ["ScB₂ is indexed in P6/mmm, with a = 3.139 Å, c = 3.518 Å, as DFT relaxed it. It started from the Crystallography Open Database's entry 1510831, which PET-MAD relaxed first."], "structure_relaxed_by_PET_MAD": {"cell_angstrom": [[4.715, 0.0, 0.0], [-0.023, 13.328, 0.0], [0.0, 0.0, 25.792]], "elements": ["B", "B", "B", "B", "B", "B", "Sc", "Sc", "Sc", "B", "B", "B", "B", "B", "B", "Sc", "Sc", "Sc", "B", "B", "B", "B", "B", "B", "Sc", "Sc", "Sc", "B", "B", "B", "B", "B", "B", "Sc", "Sc", "Sc", "B", "B", "B", "B", "B", "B", "Sc", "Sc", "Sc", "B", "B", "B", "B", "B", "B", "Sc", "Sc", "Sc", "Be", "Be", "Be", "Be", "Be", "Be", "Be", "Be", "Be", "Be", "Be", "Be", "Be", "Be", "Be", "Be", "Be", "Be", "Be", "Be", "Be", "Be", "Be", "Be", "Be", "Be", "Be", "Be", "Be", "Be", "Be", "Be", "Be", "Be", "Be", "Be", "Be", "Be", "Be", "Be", "Be", "Be", "Be", "Be", "Be", "Be", "Be", "Be", "Be", "Be", "Be", "Be", "Be", "Be", "Be", "Be"], "positions_angstrom": [[3.448, 13.106, 13.276], [1.765, 4.154, 13.347], [0.453, 8.733, 13.326], [1.423, 10.208, 13.257], [4.56, 1.172, 13.282], [2.894, 5.622, 13.376], [1.053, 12.577, 12.566], [4.116, 3.624, 12.656], [2.701, 8.168, 12.649], [2.368, 10.585, 11.862], [0.77, 1.641, 11.889], [3.9, 6.091, 11.963], [3.396, 12.046, 11.852], [1.768, 3.14, 11.886], [0.288, 7.587, 11.966], [4.722, 9.998, 11.232], [3.144, 1.11, 11.21], [1.544, 5.549, 11.277], [4.443, 12.399, 10.466], [2.854, 3.519, 10.493], [1.307, 7.95, 10.513], [2.362, 9.436, 10.488], [0.792, 0.55, 10.467], [3.903, 5.002, 10.52], [2.078, 11.851, 9.748], [0.499, 2.969, 9.766], [3.661, 7.404, 9.794], [3.379, 9.817, 9.064], [1.823, 0.932, 9.064], [0.244, 5.374, 9.064], [4.425, 11.298, 9.064], [2.868, 2.412, 9.064], [1.289, 6.855, 9.064], [1.04, 9.25, 8.363], [4.199, 0.364, 8.363], [2.619, 4.807, 8.363], [0.762, 11.668, 7.606], [3.921, 2.782, 7.606], [2.341, 7.225, 7.606], [1.804, 13.145, 7.607], [0.248, 4.26, 7.607], [3.383, 8.702, 7.607], [3.119, 11.11, 6.86], [1.563, 2.225, 6.86], [4.698, 6.668, 6.86], [4.503, 9.096, 6.289], [2.946, 0.211, 6.289], [1.367, 4.654, 6.289], [0.766, 10.481, 6.289], [3.925, 1.596, 6.289], [2.345, 6.038, 6.289], [0.547, 12.925, 5.5], [3.706, 4.04, 5.5], [2.126, 8.483, 5.5], [3.749, 1.814, 14.878], [6.416, 2.07, 13.604], [5.212, 3.608, 14.958], [4.059, 5.473, 14.943], [7.478, 3.667, 14.953], [6.314, 5.488, 14.834], [5.237, 7.414, 14.838], [4.113, 9.246, 14.889], [7.6, 7.215, 15.003], [6.5, 9.197, 14.878], [5.616, 11.229, 14.855], [4.637, 13.186, 14.866], [7.933, 11.138, 13.646], [6.975, 13.111, 14.874], [4.857, 1.138, 16.705], [7.229, 1.144, 16.65], [6.202, 3.032, 16.769], [5.178, 4.928, 16.719], [3.879, 3.053, 16.696], [7.502, 4.958, 16.731], [6.428, 6.832, 16.731], [5.418, 8.737, 16.719], [4.117, 6.834, 16.72], [7.766, 8.711, 16.694], [6.816, 10.64, 16.674], [5.807, 12.538, 16.637], [4.435, 10.633, 16.66], [8.168, 12.557, 16.716], [3.644, 1.715, 18.507], [6.001, 1.715, 18.507], [4.987, 3.619, 18.507], [3.974, 5.523, 18.507], [7.345, 3.619, 18.507], [6.331, 5.523, 18.507], [5.318, 7.427, 18.507], [4.304, 9.331, 18.507], [7.675, 7.427, 18.507], [6.661, 9.331, 18.507], [5.648, 11.235, 18.507], [4.634, 13.139, 18.507], [8.005, 11.235, 18.507], [6.991, 13.139, 18.507], [4.767, 1.08, 20.292], [7.125, 1.08, 20.292], [6.111, 2.984, 20.292], [5.097, 4.888, 20.292], [3.754, 2.984, 20.292], [7.455, 4.888, 20.292], [6.441, 6.792, 20.292], [5.428, 8.696, 20.292], [4.084, 6.792, 20.292], [7.785, 8.696, 20.292], [6.771, 10.6, 20.292], [5.758, 12.504, 20.292], [4.414, 10.6, 20.292], [8.115, 12.504, 20.292]]}, "structure_relaxed_by_DFT": {"cell_angstrom": [[4.715, 0.0, 0.0], [-0.023, 13.328, 0.0], [0.0, 0.0, 25.792]], "elements": ["B", "B", "B", "B", "B", "B", "Sc", "Sc", "Sc", "B", "B", "B", "B", "B", "B", "Sc", "Sc", "Sc", "B", "B", "B", "B", "B", "B", "Sc", "Sc", "Sc", "B", "B", "B", "B", "B", "B", "Sc", "Sc", "Sc", "B", "B", "B", "B", "B", "B", "Sc", "Sc", "Sc", "B", "B", "B", "B", "B", "B", "Sc", "Sc", "Sc", "Be", "Be", "Be", "Be", "Be", "Be", "Be", "Be", "Be", "Be", "Be", "Be", "Be", "Be", "Be", "Be", "Be", "Be", "Be", "Be", "Be", "Be", "Be", "Be", "Be", "Be", "Be", "Be", "Be", "Be", "Be", "Be", "Be", "Be", "Be", "Be", "Be", "Be", "Be", "Be", "Be", "Be", "Be", "Be", "Be", "Be", "Be", "Be", "Be", "Be", "Be", "Be", "Be", "Be", "Be", "Be"], "positions_angstrom": [[3.443, 13.088, 13.278], [1.769, 4.141, 13.321], [0.446, 8.709, 13.325], [1.42, 10.192, 13.267], [4.551, 1.18, 13.276], [2.885, 5.584, 13.354], [1.038, 12.582, 12.58], [4.121, 3.618, 12.654], [2.676, 8.143, 12.67], [2.354, 10.585, 11.859], [0.765, 1.65, 11.868], [3.881, 6.082, 11.95], [3.387, 12.036, 11.847], [1.766, 3.133, 11.873], [0.258, 7.585, 11.945], [4.718, 9.983, 11.241], [3.145, 1.098, 11.198], [1.543, 5.541, 11.266], [4.444, 12.398, 10.468], [2.854, 3.514, 10.492], [1.296, 7.949, 10.508], [2.354, 9.43, 10.492], [0.789, 0.55, 10.47], [3.897, 4.994, 10.513], [2.075, 11.851, 9.752], [0.497, 2.966, 9.758], [3.653, 7.404, 9.793], [3.379, 9.817, 9.064], [1.823, 0.932, 9.064], [0.244, 5.374, 9.064], [4.425, 11.298, 9.064], [2.868, 2.412, 9.064], [1.289, 6.855, 9.064], [1.04, 9.25, 8.363], [4.199, 0.364, 8.363], [2.619, 4.807, 8.363], [0.762, 11.668, 7.606], [3.921, 2.782, 7.606], [2.341, 7.225, 7.606], [1.804, 13.145, 7.607], [0.248, 4.26, 7.607], [3.383, 8.702, 7.607], [3.119, 11.11, 6.86], [1.563, 2.225, 6.86], [4.698, 6.668, 6.86], [4.503, 9.096, 6.289], [2.946, 0.211, 6.289], [1.367, 4.654, 6.289], [0.766, 10.481, 6.289], [3.925, 1.596, 6.289], [2.345, 6.038, 6.289], [0.547, 12.925, 5.5], [3.706, 4.04, 5.5], [2.126, 8.483, 5.5], [3.758, 1.857, 14.857], [6.439, 2.079, 13.569], [5.197, 3.633, 14.955], [4.051, 5.494, 14.932], [7.489, 3.693, 14.943], [6.286, 5.508, 14.787], [5.211, 7.434, 14.861], [4.084, 9.238, 14.881], [7.586, 7.224, 15.022], [6.478, 9.193, 14.889], [5.596, 11.246, 14.854], [4.625, 13.218, 14.85], [7.938, 11.127, 13.614], [6.96, 13.099, 14.87], [4.869, 1.179, 16.699], [7.231, 1.171, 16.642], [6.212, 3.07, 16.754], [5.193, 4.969, 16.72], [3.89, 3.092, 16.682], [7.5, 5.005, 16.72], [6.427, 6.864, 16.748], [5.413, 8.762, 16.725], [4.116, 6.868, 16.722], [7.76, 8.741, 16.698], [6.806, 10.664, 16.671], [5.808, 12.563, 16.615], [4.423, 10.654, 16.657], [8.163, 12.577, 16.709], [3.637, 1.743, 18.501], [5.994, 1.743, 18.501], [4.981, 3.647, 18.501], [3.967, 5.551, 18.501], [7.338, 3.647, 18.501], [6.324, 5.551, 18.501], [5.311, 7.455, 18.501], [4.297, 9.359, 18.501], [7.668, 7.455, 18.501], [6.655, 9.359, 18.501], [5.641, 11.263, 18.501], [4.627, 13.166, 18.501], [7.998, 11.263, 18.501], [6.985, 13.166, 18.501], [4.761, 1.108, 20.286], [7.118, 1.108, 20.286], [6.104, 3.012, 20.286], [5.091, 4.916, 20.286], [3.747, 3.012, 20.286], [7.448, 4.916, 20.286], [6.435, 6.82, 20.286], [5.421, 8.724, 20.286], [4.077, 6.82, 20.286], [7.778, 8.724, 20.286], [6.765, 10.628, 20.286], [5.751, 12.532, 20.286], [4.407, 10.628, 20.286], [8.108, 12.532, 20.286]]}, "notes_on_the_results": {"warnings": ["The first layer has been pulled out of shape. For 2 of its 14 Be, the nearest atom of the film's other layers is 3.29 to 3.30 Å away, against 2.19 Å as it was laid. Parting the film just behind that layer wasn't calculated.", "The ceramic's top, from which the height is taken, is at its highest B, and 0.26 Å above the bare face's. Of the atoms in its outer 1 Å, 6 of 6 B have risen by 0.17 to 0.26 Å and 3 of 3 Sc have sunk by 0.10 to 0.19 Å.", "In every placing that PET-MAD tried, some atom left its layer, so this interface is not abrupt."]}, "run_times": ["search of a film's placings with PET-MAD (110 atoms): 131 s on 16 vCPUs (AMD EPYC).", "r²SCAN+rVV10 relaxation of a slab, 5 runs (54 to 110 atoms): 65 to 266 s each on 16 vCPUs (Intel Xeon)."]}